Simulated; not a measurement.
{"subject": "A step of wet etching: the Si–O bond of Si(OH)₃–OSiH₃, attacked in water by water, with 3 further water molecules", "context": "The cluster is a free molecule that stands for one site of SiO₂, with no lattice to hold it. The etchant is met in rinses and every aqueous bath. Clusters and etchants are crossed systematically, so this needn't be a workable etch, and one step's rate isn't a film's etch rate.", "cluster_smiles": "O[Si:1](O)(O)[O:2][SiH3]", "etchant_smiles": "[OH2:3]", "numbered_atoms": "1 is the centre, 2 leaves it, and 3 or an atom like it attacks. Protons on N, O, S and halogens are free to move, so the names are of the starting forms.", "total_charge": 0, "method": {"search": "A learned potential (OrbMol-v2), with a correction for the solvent that we fitted to DFT, searched at random for the complexes, intermediates and saddles, with protons passing directly or by way of the other molecules. It kept only paths on which the named etchant breaks the named bond, though a water may bind the centre too, and which leave the cluster's other bonds whole. So an attack by another of the molecules, on another bond or on a capping group may be faster. Most of that search ran on a quicker network that we taught to copy the potential, which then refined the lowest. All structures are closed shells, so no path by way of radicals, or of the solid's own electrons and holes, was searched.", "structures_and_vibrations": "B3LYP-D4 in PySCF, in a C-PCM continuum of water with SMD's radii (but at least 2 Å for metals), then converged the lowest candidates, followed each saddle downhill to both its ends by relaxations in short steps, and gave the vibrations, by differences of its forces. Its basis is def2-SVP on H to F, and def2-TZVP on heavier atoms without the main groups' f functions, with diffuse functions on N, chalcogens and halogens. Every structure, vibration and energy here is from DFT or beyond. ", "energies": "Final energies are single points by PySCF, in the def2-TZVPD basis with density fitting, in SMD's continuum of water at 25 °C, with SMD18's radii for Br and I and at least 2 Å for each metal. Elements past Kr have def2's scalar-relativistic core potentials, and there is no other relativity, no spin–orbit coupling and no counterpoise correction. The second continuum is C-PCM, with 1.2 times the van der Waals radii (1.32 Å for H, and at least 2.4 Å for metals) and no surface tensions. The values in a vacuum are on the same structures. There most ions with two or more negative charges don't bind their last electrons, which only the basis holds in. CCSD(T) is a composite estimate of its basis limit in a vacuum, with ωB97M-V's solvation energy added: Hartree–Fock in quadruple zeta, MP2's correlation extrapolated from triple and quadruple zeta (both by PySCF), and Psi4's DLPNO-CCSD(T) less its local MP2 in triple zeta, with its normal cut-offs, but for a tight one on pairs and looser ones on triples. The bases are jun-cc-pV(n+d)Z for H, B to F and Al to Cl, cc-pwCVnZ for the d block, and aug-cc-pwCVnZ less its highest diffuse shell for the heavier p block, with core potentials from Cu on. The d block's outer cores and the heavier p block's d shells are correlated, and other cores are frozen. On 14 small reactions of ours, the local approximation was 0.014 eV (0.6% of their mean size) from canonical CCSD(T) on average, and at most 0.04 eV (3%), and bound every complex a little too weakly.", "charges_and_bond_orders": "Charges, Wiberg's bond orders (both in intrinsic atomic orbitals) and frontier levels are ωB97M-V's in SMD. Atoms are numbered by their lines in that point's own structure, and angles are in degrees.", "free_energies": "A free energy adds to each method's energy the zero-point and thermal terms of a rigid rotor and harmonic oscillator, with Grimme's free-rotor entropy for soft modes, at 1 mol/L. Each state is the lowest arrangement that was found for it, with no symmetry number or entropy of conformers, so values are for one bond. Changes of conformer and of hydrogen bonds, the moves of protons away from an intermediate's centre or within the reactants' and products' complexes, and a metal's uptake of water are all taken to be fast.", "barriers_and_rates": "The barrier is the largest rise in free energy along the path, from the separate reactants, their complex, or any intermediate that is reached before that rise's top. B3LYP-D4, with estimated thermal terms, judges which minima off the path are so reached. But where such a minimum seemed deep enough to raise the barrier, and its way in lay within about 30 kJ/mol of that top, ωB97M-V at 25 °C settles it for all methods. Every method's barrier is along the path that is lowest by ωB97M-V, which needn't be its own lowest. Rates are Eyring's, with no tunnelling or recrossing. The continuum is that of pure water at 25 °C at every temperature, which is a rough stand-in for a hot or concentrated bath, and its own entropy is counted in the energy. Bringing molecules together costs a gas's entropy here, so a barrier from the separate reactants probably grows too fast with temperature, by roughly 15 kJ/mol in 100 K, and these rates give no reliable activation energy."}, "known_errors": "These calculations missed their check against measurements, in every method. On 31 measured rates of molecules in water, ωB97M-V's barriers are 13 kJ/mol (17%) off on average, which is over a hundredfold in rate. It orders 49 of 53 clearly different pairs of molecules' rates rightly, but its differences are about as far off as the measured ones are large. Against 19 etch rates of Si, Ge and their compounds, each taken as one site's barrier, it's 27 kJ/mol (30%) off, and orders only 16 of 21 clear pairs rightly, so it doesn't predict selectivities. Its 22 activation energies are 30 kJ/mol (51%) too low on average. No molecule tested an oxidation, fluoride's attack on Si, or any bond of Si or Ge but Si–O, and nothing tested HfO₂, ZrO₂, a low-k film or any III–V compound but AlN. For Si–O bonds, ωB97M-V's barriers are 13 kJ/mol (19%) too high on average for four methylsiloxanes with H₃O⁺ and OH⁻, but 30 (30%) too low against six etch rates of silica. In our own tests, three new searches in place of the one, with an earlier and less thorough way of following them up, moved 102 barriers by 4 kJ/mol (6%) on average, 13 of them by over 10, and by at most 26. Converging and vibrating the structures again in a triple-zeta basis on every atom moved 21 smaller cases' barriers by 1.2 kJ/mol (1.4%) on average, and by at most 4. The forces leave out the grid's response. Adding it, on a finer grid, moved 34 structures' free energies by 0.3 kJ/mol on average (0.4% of a typical barrier), and by at most 3.", "separate_reactants": {"about": "The zero of every level is the cluster alone at 1 mol/L, and the etchant together with its waters at 13.8 mol/L, which is pure water's 55.3 shared among such clusters, each in the continuum.", "cluster": {"centre": "Si2", "centre's_charge": 1.97, "centre's_neighbours": [{"atoms": "Si2–O5", "group": "O(Si), which leaves", "length_ang": 1.618, "bond_order": 0.72, "charge": -1.03, "hydrogen_bonds_accepted": 0}, {"atoms": "Si2–O1", "group": "OH", "length_ang": 1.633, "bond_order": 0.75, "charge": -0.91, "hydrogen_bonds_accepted": 0, "angle_from_the_leaving_atom": 112}, {"atoms": "Si2–O3", "group": "OH", "length_ang": 1.638, "bond_order": 0.75, "charge": -0.92, "hydrogen_bonds_accepted": 0, "angle_from_the_leaving_atom": 105}, {"atoms": "Si2–O4", "group": "OH", "length_ang": 1.633, "bond_order": 0.75, "charge": -0.91, "hydrogen_bonds_accepted": 0, "angle_from_the_leaving_atom": 112}], "highest_filled_eV": -11.136, "lowest_empty_eV": 0.59}, "etchant_with_its_waters": {"molecules": "4 H₂O", "highest_filled_eV": -11.552}}, "mechanism": "associative: the centre takes a new group, and the bond breaks afterwards", "lowest_path_found": [{"point": "the reactants' complex", "molecules": "Si₂H₆O₄ + 4 H₂O", "free_energy_at_25_C_kJ_per_mol": {"ωB97M-V": 11.1, "PBE0-D3(BJ)": 5.3, "r²SCAN-D4": 4.7, "LC-ωPBE-D3(BJ)": 11.5, "CCSD(T)": 13.2, "ωB97M-V in C-PCM": 8.9}, "energy_without_thermal_terms_by_ωB97M-V_kJ_per_mol": -39.4, "centre": "Si2", "centre's_charge": 1.94, "centre's_neighbours": [{"atoms": "Si2–O5", "group": "O(Si), which leaves", "length_ang": 1.622, "bond_order": 0.72, "charge": -1.02, "hydrogen_bonds_accepted": 0}, {"atoms": "Si2–O1", "group": "OH", "length_ang": 1.654, "bond_order": 0.7, "charge": -0.89, "hydrogen_bonds_accepted": 1, "angle_from_the_leaving_atom": 109}, {"atoms": "Si2–O3", "group": "OH", "length_ang": 1.623, "bond_order": 0.78, "charge": -0.95, "hydrogen_bonds_accepted": 0, "angle_from_the_leaving_atom": 109}, {"atoms": "Si2–O4", "group": "OH", "length_ang": 1.625, "bond_order": 0.78, "charge": -0.94, "hydrogen_bonds_accepted": 0, "angle_from_the_leaving_atom": 108}]}, {"point": "saddle 1", "what": "Between the two ends of its descents, Si2–O7 forms.", "unstable_mode_per_cm": "120i", "that_mode_mostly_changes": ["Si2–O7"], "free_energy_at_25_C_kJ_per_mol": {"ωB97M-V": 54.0, "PBE0-D3(BJ)": 56.3, "r²SCAN-D4": 51.8, "LC-ωPBE-D3(BJ)": 58.2, "CCSD(T)": 60.3, "ωB97M-V in C-PCM": 57.1}, "energy_without_thermal_terms_by_ωB97M-V_kJ_per_mol": -7.2, "note": "By ωB97M-V, with the thermal terms, it lies under a neighbouring minimum, and so is no barrier from that side.", "centre": "Si2", "centre's_charge": 1.9, "centre's_neighbours": [{"atoms": "Si2–O5", "group": "O(Si), which leaves", "length_ang": 1.671, "bond_order": 0.65, "charge": -1.03, "hydrogen_bonds_accepted": 0}, {"atoms": "Si2–O1", "group": "OH", "length_ang": 1.664, "bond_order": 0.7, "charge": -0.89, "hydrogen_bonds_accepted": 1, "angle_from_the_leaving_atom": 99}, {"atoms": "Si2–O3", "group": "OH", "length_ang": 1.658, "bond_order": 0.7, "charge": -0.88, "hydrogen_bonds_accepted": 1, "angle_from_the_leaving_atom": 98}, {"atoms": "Si2–O4", "group": "OH", "length_ang": 1.651, "bond_order": 0.74, "charge": -0.91, "hydrogen_bonds_accepted": 0, "angle_from_the_leaving_atom": 101}, {"atoms": "Si2–O7", "group": "OH₂", "length_ang": 2.235, "bond_order": 0.23, "charge": -0.74, "hydrogen_bonds_accepted": 0, "angle_from_the_leaving_atom": 179}]}, {"point": "intermediate 1", "what": "an adduct", "molecules": "Si₂H₈O₅ + 3 H₂O", "free_energy_at_25_C_kJ_per_mol": {"ωB97M-V": 54.8, "PBE0-D3(BJ)": 55.7, "r²SCAN-D4": 50.5, "LC-ωPBE-D3(BJ)": 57.2, "CCSD(T)": 61.1, "ωB97M-V in C-PCM": 59.1}, "energy_without_thermal_terms_by_ωB97M-V_kJ_per_mol": -10.3, "centre": "Si2", "centre's_charge": 1.88, "centre's_neighbours": [{"atoms": "Si2–O5", "group": "O(Si), which leaves", "length_ang": 1.696, "bond_order": 0.62, "charge": -1.04, "hydrogen_bonds_accepted": 0}, {"atoms": "Si2–O1", "group": "OH", "length_ang": 1.674, "bond_order": 0.69, "charge": -0.89, "hydrogen_bonds_accepted": 1, "angle_from_the_leaving_atom": 96}, {"atoms": "Si2–O3", "group": "OH", "length_ang": 1.67, "bond_order": 0.69, "charge": -0.88, "hydrogen_bonds_accepted": 1, "angle_from_the_leaving_atom": 95}, {"atoms": "Si2–O4", "group": "OH", "length_ang": 1.661, "bond_order": 0.72, "charge": -0.91, "hydrogen_bonds_accepted": 0, "angle_from_the_leaving_atom": 98}, {"atoms": "Si2–O7", "group": "OH₂", "length_ang": 2.028, "bond_order": 0.32, "charge": -0.71, "hydrogen_bonds_accepted": 0, "angle_from_the_leaving_atom": 179}]}, {"point": "saddle 2", "what": "Between the two ends of its descents, H17 moves from O7 to O8 and H20 moves from O8 to O9.", "unstable_mode_per_cm": "648i", "that_mode_mostly_changes": ["O9–H20", "O8–H20"], "free_energy_at_25_C_kJ_per_mol": {"ωB97M-V": 82.8, "PBE0-D3(BJ)": 75.1, "r²SCAN-D4": 65.2, "LC-ωPBE-D3(BJ)": 80.0, "CCSD(T)": 94.5, "ωB97M-V in C-PCM": 89.7}, "energy_without_thermal_terms_by_ωB97M-V_kJ_per_mol": 20.3, "note": "By ωB97M-V, with the thermal terms, it lies under a neighbouring minimum, and so is no barrier from that side.", "centre": "Si2", "centre's_charge": 1.86, "centre's_neighbours": [{"atoms": "Si2–O5", "group": "O(Si), which leaves", "length_ang": 1.754, "bond_order": 0.56, "charge": -1.04, "hydrogen_bonds_accepted": 0}, {"atoms": "Si2–O1", "group": "OH", "length_ang": 1.707, "bond_order": 0.64, "charge": -0.89, "hydrogen_bonds_accepted": 1, "angle_from_the_leaving_atom": 91}, {"atoms": "Si2–O3", "group": "OH", "length_ang": 1.7, "bond_order": 0.65, "charge": -0.88, "hydrogen_bonds_accepted": 1, "angle_from_the_leaving_atom": 90}, {"atoms": "Si2–O4", "group": "OH", "length_ang": 1.684, "bond_order": 0.7, "charge": -0.92, "hydrogen_bonds_accepted": 0, "angle_from_the_leaving_atom": 92}, {"atoms": "Si2–O7", "group": "OH", "length_ang": 1.793, "bond_order": 0.52, "charge": -0.87, "hydrogen_bonds_accepted": 1, "angle_from_the_leaving_atom": 179}], "other_changing_bonds": [{"atoms": "O7–H17", "length_ang": 1.485, "bond_order": 0.22}, {"atoms": "O8–H17", "length_ang": 1.046, "bond_order": 0.62}, {"atoms": "O8–H20", "length_ang": 1.195, "bond_order": 0.44}, {"atoms": "O9–H20", "length_ang": 1.229, "bond_order": 0.4}]}, {"point": "intermediate 2", "what": "an adduct", "molecules": "Si₂H₇O₅⁻ + H₃O⁺ + 2 H₂O", "free_energy_at_25_C_kJ_per_mol": {"ωB97M-V": 85.5, "PBE0-D3(BJ)": 79.7, "r²SCAN-D4": 71.5, "LC-ωPBE-D3(BJ)": 84.4, "CCSD(T)": 95.3, "ωB97M-V in C-PCM": 92.6}, "energy_without_thermal_terms_by_ωB97M-V_kJ_per_mol": 15.5, "centre": "Si2", "centre's_charge": 1.86, "centre's_neighbours": [{"atoms": "Si2–O5", "group": "O(Si), which leaves", "length_ang": 1.758, "bond_order": 0.56, "charge": -1.04, "hydrogen_bonds_accepted": 0}, {"atoms": "Si2–O1", "group": "OH", "length_ang": 1.72, "bond_order": 0.61, "charge": -0.86, "hydrogen_bonds_accepted": 1, "angle_from_the_leaving_atom": 90}, {"atoms": "Si2–O3", "group": "OH", "length_ang": 1.702, "bond_order": 0.64, "charge": -0.88, "hydrogen_bonds_accepted": 1, "angle_from_the_leaving_atom": 90}, {"atoms": "Si2–O4", "group": "OH", "length_ang": 1.685, "bond_order": 0.7, "charge": -0.92, "hydrogen_bonds_accepted": 0, "angle_from_the_leaving_atom": 92}, {"atoms": "Si2–O7", "group": "OH", "length_ang": 1.77, "bond_order": 0.55, "charge": -0.9, "hydrogen_bonds_accepted": 1, "angle_from_the_leaving_atom": 179}]}, {"point": "saddle 3", "what": "Between the two ends of its descents, H21 moves from O9 to O5.", "unstable_mode_per_cm": "558i", "that_mode_mostly_changes": ["O9–H21", "O5–H21"], "free_energy_at_25_C_kJ_per_mol": {"ωB97M-V": 79.6, "PBE0-D3(BJ)": 75.4, "r²SCAN-D4": 67.9, "LC-ωPBE-D3(BJ)": 78.4, "CCSD(T)": 87.4, "ωB97M-V in C-PCM": 82.2}, "energy_without_thermal_terms_by_ωB97M-V_kJ_per_mol": 20.6, "note": "By ωB97M-V, with the thermal terms, it lies under a neighbouring minimum, and so is no barrier from that side.", "centre": "Si2", "centre's_charge": 1.87, "centre's_neighbours": [{"atoms": "Si2–O5", "group": "OH(Si), which leaves", "length_ang": 1.863, "bond_order": 0.42, "charge": -0.91, "hydrogen_bonds_accepted": 0}, {"atoms": "Si2–O1", "group": "OH", "length_ang": 1.74, "bond_order": 0.62, "charge": -0.95, "hydrogen_bonds_accepted": 0, "angle_from_the_leaving_atom": 176}, {"atoms": "Si2–O3", "group": "OH", "length_ang": 1.673, "bond_order": 0.69, "charge": -0.9, "hydrogen_bonds_accepted": 0, "angle_from_the_leaving_atom": 85}, {"atoms": "Si2–O4", "group": "OH", "length_ang": 1.691, "bond_order": 0.67, "charge": -0.88, "hydrogen_bonds_accepted": 1, "angle_from_the_leaving_atom": 87}, {"atoms": "Si2–O10", "group": "OH", "length_ang": 1.691, "bond_order": 0.67, "charge": -0.88, "hydrogen_bonds_accepted": 1, "angle_from_the_leaving_atom": 87}], "other_changing_bonds": [{"atoms": "O5–H21", "length_ang": 1.196, "bond_order": 0.42}, {"atoms": "O9–H21", "length_ang": 1.222, "bond_order": 0.41}]}, {"point": "intermediate 3", "what": "an adduct", "molecules": "Si₂H₈O₅ + 3 H₂O", "free_energy_at_25_C_kJ_per_mol": {"ωB97M-V": 73.9, "PBE0-D3(BJ)": 74.1, "r²SCAN-D4": 68.8, "LC-ωPBE-D3(BJ)": 75.4, "CCSD(T)": 79.8, "ωB97M-V in C-PCM": 74.7}, "energy_without_thermal_terms_by_ωB97M-V_kJ_per_mol": 14.2, "centre": "Si2", "centre's_charge": 1.88, "centre's_neighbours": [{"atoms": "Si2–O5", "group": "OH(Si), which leaves", "length_ang": 1.939, "bond_order": 0.36, "charge": -0.85, "hydrogen_bonds_accepted": 0}, {"atoms": "Si2–O1", "group": "OH", "length_ang": 1.681, "bond_order": 0.68, "charge": -0.88, "hydrogen_bonds_accepted": 1, "angle_from_the_leaving_atom": 85}, {"atoms": "Si2–O3", "group": "OH", "length_ang": 1.681, "bond_order": 0.68, "charge": -0.88, "hydrogen_bonds_accepted": 1, "angle_from_the_leaving_atom": 85}, {"atoms": "Si2–O4", "group": "OH", "length_ang": 1.666, "bond_order": 0.69, "charge": -0.9, "hydrogen_bonds_accepted": 0, "angle_from_the_leaving_atom": 82}, {"atoms": "Si2–O10", "group": "OH", "length_ang": 1.72, "bond_order": 0.64, "charge": -0.95, "hydrogen_bonds_accepted": 0, "angle_from_the_leaving_atom": 175}]}, {"point": "saddle 4", "what": "Between the two ends of its descents, Si2–O5 breaks.", "unstable_mode_per_cm": "163i", "that_mode_mostly_changes": ["Si2–O5"], "free_energy_at_25_C_kJ_per_mol": {"ωB97M-V": 74.8, "PBE0-D3(BJ)": 78.5, "r²SCAN-D4": 72.7, "LC-ωPBE-D3(BJ)": 79.7, "CCSD(T)": 81.7, "ωB97M-V in C-PCM": 75.4}, "energy_without_thermal_terms_by_ωB97M-V_kJ_per_mol": 17.4, "centre": "Si2", "centre's_charge": 1.91, "centre's_neighbours": [{"atoms": "Si2–O5", "group": "OH(Si), which leaves", "length_ang": 2.267, "bond_order": 0.2, "charge": -0.87, "hydrogen_bonds_accepted": 0}, {"atoms": "Si2–O1", "group": "OH", "length_ang": 1.68, "bond_order": 0.69, "charge": -0.93, "hydrogen_bonds_accepted": 0, "angle_from_the_leaving_atom": 175}, {"atoms": "Si2–O3", "group": "OH", "length_ang": 1.648, "bond_order": 0.72, "charge": -0.9, "hydrogen_bonds_accepted": 0, "angle_from_the_leaving_atom": 77}, {"atoms": "Si2–O4", "group": "OH", "length_ang": 1.662, "bond_order": 0.7, "charge": -0.88, "hydrogen_bonds_accepted": 1, "angle_from_the_leaving_atom": 80}, {"atoms": "Si2–O10", "group": "OH", "length_ang": 1.661, "bond_order": 0.7, "charge": -0.88, "hydrogen_bonds_accepted": 1, "angle_from_the_leaving_atom": 80}]}, {"point": "the products' complex", "molecules": "SiH₄O₄ + SiH₄O + 3 H₂O", "free_energy_at_25_C_kJ_per_mol": {"ωB97M-V": 24.5, "PBE0-D3(BJ)": 20.0, "r²SCAN-D4": 18.9, "LC-ωPBE-D3(BJ)": 25.7, "CCSD(T)": 27.4, "ωB97M-V in C-PCM": 28.7}, "energy_without_thermal_terms_by_ωB97M-V_kJ_per_mol": -26.8, "centre": "Si2", "centre's_charge": 1.94, "centre's_neighbours": [{"atoms": "Si2–O5", "group": "OH(Si), which leaves", "length_ang": 3.636, "bond_order": 0, "charge": -0.9, "hydrogen_bonds_accepted": 1}, {"atoms": "Si2–O1", "group": "OH", "length_ang": 1.637, "bond_order": 0.75, "charge": -0.95, "hydrogen_bonds_accepted": 0}, {"atoms": "Si2–O3", "group": "OH", "length_ang": 1.633, "bond_order": 0.76, "charge": -0.94, "hydrogen_bonds_accepted": 0}, {"atoms": "Si2–O4", "group": "OH", "length_ang": 1.634, "bond_order": 0.76, "charge": -0.95, "hydrogen_bonds_accepted": 0}, {"atoms": "Si2–O8", "group": "OH", "length_ang": 1.641, "bond_order": 0.74, "charge": -0.92, "hydrogen_bonds_accepted": 0}]}], "barrier": {"at_25_C_kJ_per_mol": {"ωB97M-V": 85.5, "PBE0-D3(BJ)": 79.7, "r²SCAN-D4": 72.7, "LC-ωPBE-D3(BJ)": 84.4, "CCSD(T)": 95.3, "ωB97M-V in C-PCM": 92.6}, "range_over_the_methods_kJ_per_mol": 22.6, "that_range_as_percent_of_ωB97M-V's_barrier": 26, "by_ωB97M-V_it_runs": "from the separate reactants to intermediate 2", "its_parts_by_ωB97M-V_kJ_per_mol": {"energy_in_a_vacuum": 6.4, "the_continuum": 9.0, "zero_point_energy": 17.4, "thermal_enthalpy": -7.0, "minus_T_times_entropy": 59.7}, "the_same_rise_by_the_structures'_B3LYP-D4_kJ_per_mol": 89.9}, "rates": [{"celsius": 25, "barrier_by_ωB97M-V_kJ_per_mol": 85.5, "log10_of_the_rate_per_second_in_pure_water": {"ωB97M-V": -2.2, "PBE0-D3(BJ)": -1.2, "r²SCAN-D4": 0.0, "LC-ωPBE-D3(BJ)": -2.0, "CCSD(T)": -3.9, "ωB97M-V in C-PCM": -3.4}}, {"celsius": 80, "barrier_by_ωB97M-V_kJ_per_mol": 96.6, "log10_of_the_rate_per_second_in_pure_water": {"ωB97M-V": -1.4, "PBE0-D3(BJ)": -0.6, "r²SCAN-D4": 0.6, "LC-ωPBE-D3(BJ)": -1.3, "CCSD(T)": -2.9, "ωB97M-V in C-PCM": -2.5}}, {"celsius": 160, "barrier_by_ωB97M-V_kJ_per_mol": 112.8, "log10_of_the_rate_per_second_in_pure_water": {"ωB97M-V": -0.6, "PBE0-D3(BJ)": 0.1, "r²SCAN-D4": 1.0, "LC-ωPBE-D3(BJ)": -0.5, "CCSD(T)": -1.9, "ωB97M-V in C-PCM": -1.5}}], "another_path": {"mechanism": "associative: the centre takes a new group, and the bond breaks afterwards", "points": ["the reactants' complex", {"point": "saddle 5", "what": "Between the two ends of its descents, Si2–O7 forms, H18 moves from O7 to O8 and H20 moves from O8 to O9.", "unstable_mode_per_cm": "680i", "that_mode_mostly_changes": ["O9–H20", "O8–H20"], "free_energy_at_25_C_kJ_per_mol": {"ωB97M-V": 84.8, "PBE0-D3(BJ)": 77.4, "r²SCAN-D4": 66.9, "LC-ωPBE-D3(BJ)": 82.8, "CCSD(T)": 95.1, "ωB97M-V in C-PCM": 89.0}, "energy_without_thermal_terms_by_ωB97M-V_kJ_per_mol": 24.9, "note": "By ωB97M-V, with the thermal terms, it lies under a neighbouring minimum, and so is no barrier from that side.", "centre": "Si2", "centre's_charge": 1.86, "centre's_neighbours": [{"atoms": "Si2–O5", "group": "O(Si), which leaves", "length_ang": 1.756, "bond_order": 0.55, "charge": -1.05, "hydrogen_bonds_accepted": 0}, {"atoms": "Si2–O1", "group": "OH", "length_ang": 1.701, "bond_order": 0.64, "charge": -0.88, "hydrogen_bonds_accepted": 1, "angle_from_the_leaving_atom": 91}, {"atoms": "Si2–O3", "group": "OH", "length_ang": 1.701, "bond_order": 0.65, "charge": -0.89, "hydrogen_bonds_accepted": 1, "angle_from_the_leaving_atom": 91}, {"atoms": "Si2–O4", "group": "OH", "length_ang": 1.686, "bond_order": 0.69, "charge": -0.91, "hydrogen_bonds_accepted": 0, "angle_from_the_leaving_atom": 90}, {"atoms": "Si2–O7", "group": "OH", "length_ang": 1.795, "bond_order": 0.52, "charge": -0.86, "hydrogen_bonds_accepted": 1, "angle_from_the_leaving_atom": 178}], "other_changing_bonds": [{"atoms": "O7–H18", "length_ang": 1.472, "bond_order": 0.22}, {"atoms": "O8–H18", "length_ang": 1.047, "bond_order": 0.62}, {"atoms": "O8–H20", "length_ang": 1.189, "bond_order": 0.44}, {"atoms": "O9–H20", "length_ang": 1.234, "bond_order": 0.4}]}, "intermediate 2", "saddle 3", "intermediate 3", "saddle 4", "the products' complex"], "barrier_at_25_C_kJ_per_mol": {"ωB97M-V": 85.5, "PBE0-D3(BJ)": 79.7, "r²SCAN-D4": 72.7, "LC-ωPBE-D3(BJ)": 84.4, "CCSD(T)": 95.3, "ωB97M-V in C-PCM": 92.6}}, "net_reaction": {"about": "That bond's reaction with the neutral reagent, between separate molecules in the continuum with no explicit water, each at 1 mol/L but for water, which is pure. Against eight measured equilibria, ωB97M-V's net reactions are 28 kJ/mol (109%) too favourable for the four in which HF replaces a borate's OH, and 6 (47%) off on average for the rest.", "smiles": "O + O[Si](O)(O)O[SiH3] >> O[SiH3] + O[Si](O)(O)O", "free_energy_at_25_C_kJ_per_mol": {"ωB97M-V": 4.7, "PBE0-D3(BJ)": 5.0, "r²SCAN-D4": 3.9, "LC-ωPBE-D3(BJ)": 6.6, "CCSD(T)": 7.1, "ωB97M-V in C-PCM": 5.4}, "energy_without_thermal_terms_by_ωB97M-V_kJ_per_mol": 17.2}, "other_saddles_or_held_points": {"about": "These are the structures' own B3LYP-D4 energies, with no thermal terms, above the reactants' complex. None is on the paths above.", "list": [{"between": ["the products' complex", "intermediate 2"], "is_a_saddle": true, "energy_kJ_per_mol": 80.5, "changing_bonds_ang": ["Si–O 1.89", "O–H 1.22", "O–H 1.20"]}, {"between": ["the products' complex", "intermediate 1"], "is_a_saddle": true, "energy_kJ_per_mol": 93.6, "changing_bonds_ang": ["O–H 1.56", "O–H 1.02", "O–H 1.19", "O–H 1.57", "O–H 1.23", "O–H 1.02"]}]}, "starts_in_the_search": 10101, "series": ["Si–OSiH₃, with OH or F on the centre, in which what changes is the number of F groups on the centre", "Si–OSiH₃, with OH or OSiH₃ on the centre, in which what changes is the number of OSiH₃ groups on the centre", "Si(OH)₂–OSiH₃, with OH or O⁻ on the centre, in which what changes is the number of O⁻ groups on the centre", "Si(OH)₃ bound to another Si through O, in which what changes is the group that leaves", "Si–OSiH₃, with OH or CH₃ on the centre, in which what changes is the number of CH₃ groups on the centre", "Si–OSiH₃, with OH or H on the centre, in which what changes is the number of H groups on the centre", "Si–OSiH₃, with OH or NH₂ on the centre, in which what changes is the number of NH₂ groups on the centre", "Si(OH)₃ bound to SiH₃ through a bridge, in which what changes is the bridge", "Si(OH)₃–OSiH₃ with each etchant"], "structures_ang": {"the separate cluster": ["O -1.291 1.929 0.038", "Si -0.788 0.436 0.470", "O 0.247 0.451 1.739", "O -2.203 -0.311 0.795", "O 0.019 -0.307 -0.720", "Si 1.414 -0.958 -1.309", "H -0.630 2.605 -0.171", "H -0.037 0.858 2.571", "H -2.192 -1.245 1.052", "H 2.207 0.100 -1.977", "H 2.203 -1.549 -0.201", "H 1.050 -2.008 -2.287"], "the reactants' complex": ["O -1.513 0.789 0.484", "Si -1.028 -0.317 -0.645", "O 0.153 0.391 -1.503", "O -0.594 -1.715 0.061", "O -2.272 -0.635 -1.637", "Si -2.835 -0.993 -3.140", "O 2.683 0.118 -0.711", "O 2.253 0.744 1.910", "O 0.272 2.557 1.638", "O 0.958 -1.639 2.229", "H -2.211 0.535 1.108", "H 1.104 0.277 -1.219", "H -0.020 -1.688 0.878", "H -1.983 -0.354 -4.171", "H -4.221 -0.482 -3.247", "H -2.830 -2.463 -3.336", "H 2.638 0.320 0.256", "H 2.972 -0.806 -0.765", "H 1.581 1.475 1.855", "H 2.945 1.051 2.515", "H -0.401 1.984 1.203", "H 0.476 3.244 0.984", "H 0.432 -1.619 3.043", "H 1.440 -0.775 2.210"], "saddle 1": ["O -1.562 0.085 0.699", "Si -0.511 -1.133 0.273", "O 1.021 -0.677 -0.166", "O -0.719 -2.588 1.026", "O -1.097 -1.478 -1.254", "Si -0.593 -1.617 -2.807", "O 0.312 -0.696 2.304", "O 0.985 1.866 2.743", "O -0.381 2.668 0.524", "O 1.334 1.776 -1.495", "H -2.286 0.184 0.061", "H 1.672 -0.578 0.544", "H -1.116 -3.263 0.455", "H 0.520 -2.595 -2.922", "H -0.132 -0.308 -3.334", "H -1.739 -2.090 -3.620", "H 0.548 0.254 2.507", "H -0.281 -0.984 3.015", "H 1.940 1.990 2.637", "H 0.574 2.277 1.939", "H -0.900 1.840 0.599", "H 0.217 2.489 -0.238", "H 0.924 1.709 -2.371", "H 1.271 0.869 -1.122"], "intermediate 1": ["O -1.584 0.120 0.709", "Si -0.487 -1.095 0.356", "O 1.034 -0.645 -0.169", "O -0.733 -2.593 1.031", "O -1.087 -1.439 -1.193", "Si -0.547 -1.630 -2.722", "O 0.246 -0.705 2.206", "O 1.030 1.750 2.669", "O -0.402 2.696 0.567", "O 1.276 1.813 -1.481", "H -2.260 0.203 0.018", "H 1.723 -0.539 0.503", "H -1.148 -3.217 0.418", "H 0.558 -2.623 -2.793", "H -0.059 -0.346 -3.290", "H -1.676 -2.116 -3.554", "H 0.544 0.240 2.412", "H -0.338 -0.982 2.930", "H 1.983 1.841 2.518", "H 0.593 2.222 1.911", "H -0.932 1.873 0.633", "H 0.177 2.524 -0.212", "H 0.867 1.746 -2.357", "H 1.221 0.903 -1.111"], "saddle 2": ["O -1.574 0.194 0.656", "Si -0.457 -1.081 0.451", "O 1.039 -0.702 -0.260", "O -0.848 -2.610 1.037", "O -1.126 -1.443 -1.129", "Si -0.548 -1.640 -2.637", "O 0.264 -0.699 2.047", "O 1.047 1.649 2.549", "O -0.300 2.557 0.763", "O 1.194 1.850 -1.330", "H -2.197 0.228 -0.085", "H 1.753 -0.587 0.385", "H -1.313 -3.142 0.375", "H 0.529 -2.665 -2.709", "H -0.010 -0.375 -3.210", "H -1.664 -2.091 -3.511", "H 0.779 0.651 2.392", "H -0.257 -1.028 2.793", "H 1.999 1.724 2.369", "H 0.436 2.193 1.677", "H -0.919 1.771 0.720", "H 0.247 2.454 -0.070", "H 0.771 1.892 -2.202", "H 1.155 0.898 -1.071"], "intermediate 2": ["O -1.547 0.213 0.640", "Si -0.443 -1.092 0.453", "O 1.053 -0.724 -0.271", "O -0.882 -2.615 1.024", "O -1.123 -1.435 -1.131", "Si -0.557 -1.626 -2.643", "O 0.271 -0.720 2.030", "O 1.111 1.705 2.658", "O -0.325 2.479 0.717", "O 1.161 1.839 -1.287", "H -2.171 0.246 -0.102", "H 1.765 -0.611 0.376", "H -1.361 -3.127 0.356", "H 0.507 -2.664 -2.730", "H -0.007 -0.364 -3.210", "H -1.683 -2.057 -3.514", "H 0.867 0.747 2.468", "H -0.254 -1.048 2.773", "H 2.066 1.771 2.507", "H 0.311 2.306 1.519", "H -0.911 1.635 0.709", "H 0.257 2.365 -0.120", "H 0.739 1.904 -2.158", "H 1.156 0.874 -1.065"], "saddle 3": ["O -2.159 -2.125 0.333", "Si -0.680 -1.248 0.069", "O 0.152 -2.665 -0.248", "O -0.645 -0.543 1.605", "O 0.958 -0.415 -0.233", "Si 2.411 -1.164 -0.578", "O -0.952 2.345 -1.744", "O 0.100 1.948 2.416", "O 1.053 1.994 -0.049", "O -1.286 -0.299 -1.192", "H -2.932 -1.594 0.570", "H -1.109 1.373 -1.634", "H -1.378 -0.838 2.166", "H 2.845 -2.063 0.513", "H 2.372 -1.885 -1.869", "H 3.385 -0.049 -0.689", "H 0.346 2.303 -0.686", "H -0.684 2.461 -2.669", "H -0.701 2.466 2.590", "H 0.706 2.169 0.874", "H 1.006 0.777 -0.143", "H -0.385 -3.467 -0.184", "H -0.220 1.037 2.194", "H -2.204 -0.518 -1.411"], "intermediate 3": ["O -0.410 -0.607 1.660", "Si -0.804 -1.230 0.150", "O -1.560 -0.172 -0.917", "O -0.047 -2.600 -0.420", "O 0.842 -0.397 -0.445", "Si 2.135 -1.173 -1.201", "O -1.265 2.522 -1.368", "O 0.518 1.830 2.516", "O 1.118 2.088 -0.127", "O -2.212 -2.093 0.632", "H -1.020 -0.899 2.354", "H -1.397 1.547 -1.273", "H -0.562 -3.415 -0.339", "H 3.102 -0.080 -1.461", "H 2.756 -2.170 -0.307", "H 1.720 -1.773 -2.484", "H 0.301 2.429 -0.569", "H -1.190 2.676 -2.322", "H 1.291 1.695 3.086", "H 0.955 2.176 0.845", "H 0.949 0.636 -0.309", "H -2.511 -0.337 -0.995", "H 0.217 0.923 2.268", "H -2.926 -1.575 1.027"], "saddle 4": ["O -1.745 -2.362 1.303", "Si -0.567 -1.409 0.576", "O 0.163 -2.587 -0.316", "O 0.256 -0.793 1.881", "O 1.089 -0.285 -0.490", "Si 1.676 -0.778 -1.971", "O -1.163 2.128 -1.563", "O 0.309 1.915 2.530", "O 1.151 2.307 -0.059", "O -1.473 -0.276 -0.234", "H -2.354 -1.935 1.922", "H -0.952 1.961 -2.495", "H 0.022 -1.221 2.721", "H 2.401 0.380 -2.552", "H 2.617 -1.906 -1.804", "H 0.575 -1.162 -2.884", "H 0.345 2.454 -0.607", "H -1.268 1.235 -1.160", "H -0.599 2.204 2.705", "H 0.834 2.326 0.875", "H 1.153 0.703 -0.291", "H -0.279 -3.449 -0.289", "H 0.238 0.952 2.338", "H -2.430 -0.402 -0.138"], "the products' complex": ["O 2.104 -0.730 1.162", "Si 2.089 0.428 0.005", "O 1.578 -0.161 -1.430", "O 1.203 1.712 0.492", "O -1.077 0.211 -1.770", "Si -1.685 1.723 -2.079", "O -1.757 -1.075 0.460", "O 3.626 0.927 -0.279", "O 0.326 -2.798 0.885", "O -1.015 1.149 1.906", "H 1.488 -1.496 1.074", "H 0.617 -0.043 -1.635", "H 0.390 1.530 1.036", "H -2.976 1.632 -2.806", "H -0.687 2.412 -2.929", "H -1.897 2.477 -0.820", "H -2.622 -1.507 0.536", "H -1.079 -1.777 0.619", "H 4.154 1.232 0.473", "H -1.413 -0.292 -0.976", "H 0.258 -3.387 1.654", "H 0.531 -3.381 0.136", "H -0.803 0.885 2.814", "H -1.353 0.329 1.473"], "saddle 5": ["O -1.172 0.446 0.454", "Si -0.153 -0.863 0.077", "O 1.181 -0.588 -0.942", "O -0.411 -2.387 0.749", "O -1.159 -1.290 -1.298", "Si -2.020 -2.594 -1.749", "O 0.857 -0.360 1.473", "O 1.101 1.929 2.481", "O 0.040 2.829 0.515", "O 1.964 2.048 -1.144", "H -1.953 0.446 -0.119", "H 0.984 -0.849 -1.855", "H -0.010 -2.499 1.622", "H -3.091 -2.942 -0.776", "H -1.173 -3.802 -1.947", "H -2.676 -2.288 -3.049", "H 1.729 -0.780 1.478", "H 1.004 0.943 2.141", "H 0.546 2.021 3.274", "H 0.586 2.491 1.570", "H -0.549 2.028 0.405", "H 0.755 2.682 -0.174", "H 1.884 2.293 -2.079", "H 1.737 1.085 -1.107"]}, "run_times": ["search by a learned potential (OrbMol-v2) plus a model of solvation (24 atoms): 655 s on 32 vCPUs (AMD EPYC).", "convergence of saddles, with the descents to their ends, by B3LYP-D4 in C-PCM water, in PySCF, 8 runs (24 atoms): 394 to 808 s each on 8 vCPUs (AMD EPYC).", "relaxation of the lowest candidates by B3LYP-D4 in C-PCM water, in PySCF, 5 runs (24 atoms): 299 to 600 s each on 8 vCPUs (AMD EPYC, Intel Xeon).", "vibrations by B3LYP-D4 in C-PCM water, in PySCF, 10 runs (24 atoms): 429 to 662 s each on 16 vCPUs (AMD EPYC, Intel Xeon).", "search by a learned potential (OrbMol-v2) plus a model of solvation, 2 runs (12 atoms): 74 to 287 s each on 16 vCPUs (AMD EPYC).", "relaxation of the lowest candidates by B3LYP-D4 in C-PCM water, in PySCF, 5 runs (3 to 12 atoms): 17 to 195 s each on 4 vCPUs (AMD EPYC).", "vibrations by B3LYP-D4 in C-PCM water, in PySCF, 5 runs (3 to 12 atoms): 7 to 235 s each on 4 vCPUs (AMD EPYC, Intel Xeon).", "search by a learned potential (OrbMol-v2) plus a model of solvation, 3 runs (3 to 9 atoms): 10 to 208 s each on 4 vCPUs (AMD EPYC).", "def2-TZVPD single points in PySCF, in four functionals in SMD water, and in ωB97M-V also in C-PCM and a vacuum, 15 runs (3 to 24 atoms): 18 to 707 s each on 4 vCPUs (AMD EPYC, Intel Xeon)."]}